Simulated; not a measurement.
{"material": "amorphous Zr₇₆Ga₁₇Nb₇ oxide", "family": "optical oxide films and glasses", "design": {"base": "Zr", "second": "Ga", "second_percent": 17, "third": "Nb", "third_percent": 7, "fourth": null, "fourth_percent": 0}, "nominal_atomic_percent": {"Ga": 5.76, "Nb": 2.37, "O": 66.1, "Zr": 25.76}, "method": "One cell of this glass, which learned potentials quenched from the melt and DFT then relaxed. One cell's values scatter about the glass's. Springs kept the hot anions from pairing. So fast a quench leaves more disorder than a real glass has, and the composition may really crystallise or unmix. VASP then calculated the cells in r²SCAN+rVV10 at one k-point, without spin. A cell counts as relaxed if no force is over 0.15 eV/Å. A learned potential proposes how the ions follow a strain or a field, and directions in which it slides are pinned. That can leave one cell's modulus a fifth too high. The moduli are Voigt's averages, an upper bound. Neighbours are counted within 1.32 times the cation's usual distance to its three nearest anions, and their means are over the cations. The mean bond length averages each kind of bond's median. The formation energy is from the elements' crystals and molecules, whose runs had their own cutoff and k-meshes, with no correction. The electrons' responses are plain r²SCAN's. The spectrum is of independent electrons on a finer mesh, with the empty bands raised by HSE06's shift. Tauc's line is fitted where α is 30,000 to 200,000 per cm, and no gap is given where it ends well below the cells' lowest transitions. The index is at 633 nm, from ε∞ in a finite field, with that spectrum's dispersion.", "check_against_measurements": {"summary": "Against measurements on dense films and bulk glasses of oxides and oxynitrides, this method's mean error, and its root-mean-square error in a change, were: density 1% low and 5% (45 cases); Young's modulus 18% low and 21% (29 cases); index 1% high and 3% (34 cases); dielectric constant κ 3% low and 37% (76 cases); Tauc gap 13% low and 23% (31 cases, and 1 with no value). Over amorphous materials of all sorts, they were 1% high and 2% for 50 bond lengths, and 1% high and 13% for 53 coordination numbers. No formation energy or thermal conductivity was compared.", "properties": {"density": {"bar": "met", "least_change_taken_as_resolved": "12%"}, "Young's modulus": {"bar": "missed, with an error in a change of 21% (23% among films), against a bar of 11% and 64% for predicting no change", "least_change_taken_as_resolved": "26%"}, "refractive index": {"bar": "missed, with an error in a change of 4.1% among films, against a bar of 3.5% and 19% for predicting no change", "least_change_taken_as_resolved": "7%"}, "dielectric constant κ": {"bar": "missed, with an error in a change of 37% (45% among films), against a bar of 15% and 90% for predicting no change", "least_change_taken_as_resolved": "57%"}, "Tauc gap": {"bar": "missed, with an error in a change of 23%, against a bar of 9% and 39% for predicting no change", "least_change_taken_as_resolved": "26%"}, "mean bond length": {"bar": "missed, with an error in a change of 2.7% among films, against a bar of 2% and 22% for predicting no change", "least_change_taken_as_resolved": "4%"}, "mean coordination number": {"bar": "missed, with an error in a change of 13% (15% among films), against a bar of 10% and 69% for predicting no change", "least_change_taken_as_resolved": "17%"}}}, "known_limit": "In the comparison with measurements, five of nine films with much La or Zr had a calculated κ of 1.6 to 1.8 times the measured one, though two of LaLuO₃ had a third too little. So a rise in κ that comes from adding either may not be real.", "atoms_in_the_cell": {"Ga": 5, "Nb": 3, "O": 65, "Zr": 25}, "density_g_per_cm3": 5.521, "youngs_modulus_gpa": 132.759, "mean_coordination": 6.152, "mean_bond_length_angstrom": 2.085, "formation_energy_ev_per_atom": -3.372, "bulk_modulus_gpa": 113.814, "shear_modulus_gpa": 50.843, "failures": [], "structure_from_the_learned_potential": {"cubic_cell_side_angstrom": 10.653, "positions_angstrom": {"Ga": [[0.732, 0.047, 4.135], [6.294, 2.8, 10.017], [2.237, 7.17, 5.509], [6.945, 5.775, 0.05], [5.215, 2.096, 7.191]], "Nb": [[4.354, 3.717, 1.729], [0.007, 6.356, 0.013], [4.741, 6.306, 7.687]], "O": [[7.438, 4.221, 9.722], [5.726, 7.936, 6.714], [2.176, 3.15, 4.207], [5.683, 2.302, 1.027], [3.157, 8.749, 5.773], [3.636, 5.023, 8.393], [0.026, 4.124, 3.092], [8.989, 6.329, 3.803], [2.306, 0.891, 3.045], [9.699, 10.397, 0.482], [5.153, 4.818, 0.463], [7.176, 4.114, 4.759], [9.857, 4.736, 0.42], [2.464, 4.418, 1.741], [6.038, 6.676, 4.33], [3.101, 2.294, 1.002], [3.347, 7.993, 0.771], [4.779, 10.206, 1.139], [6.035, 6.853, 9.162], [10.074, 0.971, 8.921], [7.384, 5.418, 1.95], [4.414, 3.133, 5.885], [9.206, 9.059, 8.025], [0.695, 6.89, 1.799], [7.185, 10.027, 6.757], [4.814, 2.547, 3.346], [9.535, 3.363, 8.052], [1.302, 9.191, 3.138], [8.533, 6.494, 7.12], [9.706, 9.71, 4.234], [1.622, 2.872, 9.22], [6.103, 5.109, 6.947], [2.052, 10.533, 0.323], [6.419, 7.842, 1.041], [1.886, 0.548, 8.354], [3.834, 7.898, 8.512], [7.532, 1.215, 3.686], [1.668, 6.261, 3.98], [4.2, 10.329, 9.221], [7.416, 10.514, 1.49], [3.953, 6.218, 5.839], [4.216, 0.63, 6.549], [1.378, 5.943, 6.659], [7.057, 2.268, 7.224], [10.637, 2.138, 0.788], [9.585, 4.174, 5.424], [10.462, 1.44, 3.332], [3.746, 7.936, 3.234], [6.963, 9.418, 9.442], [10.438, 8.248, 10.297], [0.357, 7.917, 5.525], [4.793, 2.378, 8.99], [9.372, 0.948, 6.41], [4.355, 5.174, 3.049], [1.29, 8.774, 8.148], [4.49, 10.494, 3.793], [8.364, 2.916, 1.709], [8.941, 8.267, 2.177], [6.837, 9.111, 4.067], [10.628, 5.929, 8.712], [8.437, 6.887, 10.265], [1.354, 3.435, 6.719], [7.772, 1.651, 9.839], [1.545, 0.719, 5.675], [1.798, 5.834, 10.359]], "Zr": [[10.469, 7.774, 3.506], [10.465, 7.507, 7.411], [3.086, 1.424, 9.858], [8.641, 4.318, 3.244], [3.117, 9.672, 7.595], [8.337, 8.865, 0.326], [1.671, 4.735, 8.466], [5.254, 4.738, 4.856], [8.112, 10.53, 5.01], [8.169, 0.586, 8.096], [9.338, 3.054, 10.084], [0.543, 10.042, 9.756], [0.482, 1.741, 7.28], [8.115, 4.315, 6.797], [5.886, 0.773, 2.415], [2.706, 6.432, 2.037], [5.034, 8.41, 4.791], [7.293, 7.244, 2.86], [1.304, 2.654, 2.255], [9.06, 1.077, 1.924], [3.097, 9.705, 2.199], [4.93, 8.66, 10.282], [3.431, 1.552, 4.764], [0.9, 4.492, 4.99], [7.363, 8.06, 7.875]]}}, "structure_relaxed_by_dft": {"cubic_cell_side_angstrom": 10.589, "positions_angstrom": {"Ga": [[0.765, 0.052, 4.152], [6.299, 2.778, 9.926], [2.183, 7.16, 5.435], [6.838, 5.72, 0.082], [5.179, 2.085, 7.159]], "Nb": [[4.341, 3.748, 1.712], [10.485, 6.318, 10.556], [4.668, 6.251, 7.631]], "O": [[7.432, 4.205, 9.66], [5.587, 7.933, 6.642], [2.209, 3.191, 4.183], [5.701, 2.371, 1.028], [3.114, 8.737, 5.683], [3.608, 4.97, 8.392], [0.039, 4.136, 3.08], [8.935, 6.244, 3.792], [2.307, 0.911, 3.042], [9.853, 10.114, 0.72], [5.076, 4.88, 0.418], [7.127, 4.058, 4.806], [9.908, 4.635, 0.461], [2.428, 4.421, 1.676], [5.982, 6.621, 4.358], [3.134, 2.287, 1.04], [3.321, 7.99, 0.718], [4.805, 10.185, 1.109], [6.021, 6.877, 9.082], [9.994, 0.792, 8.902], [7.251, 5.248, 2.026], [4.356, 3.135, 5.887], [9.044, 9.026, 7.367], [0.647, 7.019, 1.661], [6.911, 10.14, 6.693], [4.834, 2.636, 3.351], [9.5, 3.23, 8.057], [1.363, 9.129, 3.161], [8.433, 6.406, 7.128], [9.648, 9.738, 4.037], [1.566, 2.853, 9.255], [6.04, 5.088, 6.926], [2.126, 10.452, 0.364], [6.363, 7.763, 1.017], [1.898, 0.556, 8.351], [3.768, 7.833, 8.46], [7.514, 1.193, 3.707], [1.609, 6.257, 3.888], [4.234, 10.264, 9.143], [7.427, 10.453, 1.463], [3.859, 6.151, 5.806], [4.178, 0.636, 6.505], [1.326, 5.933, 6.624], [7.006, 2.317, 7.266], [0.034, 1.972, 0.821], [9.536, 4.09, 5.438], [10.458, 1.543, 3.442], [3.761, 7.901, 3.156], [7.147, 9.397, 9.285], [10.134, 8.186, 9.782], [0.334, 7.913, 5.468], [4.757, 2.373, 8.959], [9.296, 0.97, 6.366], [4.285, 5.202, 3.009], [1.289, 8.75, 8.057], [4.523, 10.479, 3.762], [8.394, 2.792, 1.719], [8.832, 8.179, 2.203], [6.855, 9.008, 4.052], [10.48, 5.804, 8.648], [8.409, 6.733, 10.437], [1.358, 3.397, 6.704], [7.744, 1.597, 9.817], [1.566, 0.717, 5.692], [1.758, 5.894, 10.267]], "Zr": [[10.392, 7.754, 3.458], [10.383, 7.476, 7.378], [3.101, 1.416, 9.831], [8.585, 4.202, 3.281], [3.112, 9.627, 7.523], [8.291, 8.799, 0.357], [1.635, 4.691, 8.442], [5.202, 4.693, 4.8], [8.062, 10.433, 5.032], [8.065, 0.57, 8.053], [9.339, 2.957, 10.109], [0.598, 9.95, 9.747], [0.448, 1.715, 7.268], [8.058, 4.278, 6.828], [5.911, 0.821, 2.372], [2.643, 6.423, 1.95], [4.989, 8.404, 4.715], [7.235, 7.114, 2.867], [1.317, 2.683, 2.26], [9.125, 0.951, 2.037], [3.111, 9.696, 2.183], [4.885, 8.584, 10.203], [3.422, 1.574, 4.751], [0.884, 4.484, 4.984], [7.271, 8.051, 7.67]]}}, "run_times": ["melt and quench on the learned potential PET-MAD-S 1.6 (with VASP's single points, to correct its pressure), 6 runs (98 to 100 atoms): 3,429 to 5,875 s each on 4 vCPUs (AMD EPYC, Intel Xeon).", "r²SCAN+rVV10 relaxation in VASP, 6 runs (98 to 100 atoms): 515 to 1,462 s each on 16 vCPUs (AMD EPYC, Intel Xeon).", "r²SCAN response to a field in VASP, 4 runs (98 to 100 atoms): 1,174 to 1,523 s each on 16 vCPUs (AMD EPYC, Intel Xeon).", "r²SCAN+rVV10 force constants in VASP, 4 runs (98 to 100 atoms): 688 to 1,288 s each on 16 vCPUs (AMD EPYC, Intel Xeon).", "r²SCAN+rVV10 elastic constants in VASP, 6 runs (98 to 100 atoms): 1,266 to 1,871 s each on 16 vCPUs (AMD EPYC, Intel Xeon).", "HSE06 levels in VASP, 4 runs (98 to 100 atoms): 197 to 237 s each on 16 vCPUs (AMD EPYC, Intel Xeon).", "r²SCAN optical spectrum in VASP, 4 runs (98 to 100 atoms): 651 to 1,067 s each on 16 vCPUs (AMD EPYC, Intel Xeon)."]}